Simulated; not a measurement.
{"formula": "MnOF", "space_group": "Imma", "property": "magnetocrystalline anisotropy and orbital moments", "method": {"name": "r²SCAN with spin–orbit coupling, in the projected form, by second variation", "program": "dft", "known_error": "Our tests hardly cover such a crystal, and so don't give its error. r²SCAN has no unique form for spins that can tilt. On 60 random magnets with small cells, in the DFT code but with older PAW data and coarser k-meshes, the spin–orbit part in its multicollinear form, which we trust less, differed from the projected form's by a median of 21%, and had the other sign for 6. In the projected form, second variation came within 10% of self-consistent runs for 56 of the 58 of those that had both."}, "notes": ["Spin–orbit coupling is added to the collinear state by second variation. In r²SCAN the spin moments within atomic spheres are Mn ±3.22 μB. This calculation leaves out the U, so its moments and gap differ from the ground state's. Without spin–orbit coupling, and on a rough k-mesh, the gap is about 1.4 eV.", "None of the insulators with first-row d³ or high-spin d⁵ ions that we set against measurement had a measured anisotropy over 0.3 meV per magnetic atom. Where the calculated one was larger, PBE and r²SCAN have differed by as much as a factor of two or three.", "The anisotropy is for 0 K, and includes the dipolar energy. We haven't tested the orbital moments against measurements.", "The remaining notes are on the crystal's structure and ground state.", "In our tests on oxides, the gap in r²SCAN with a U missed measured ones by 0.5 eV on average, and was about as often too wide as too narrow.", "r²SCAN+U can choose the wrong magnetic order, or give one to a crystal that really has none."], "caution": "Some of these results are doubtful; see the notes after them.", "values": {"anisotropy_constant_MJ_per_m3": 2.52, "anisotropy_energy_meV_per_magnetic_atom": 0.59, "easy_axis": "[0 1 −0.02]", "hard_axis": "[0 0.09 1]", "direction_is_clear_of_the_known_error": null, "orbital_moments_μB": {"spins along [0 1 −0.02]": {"Mn": -0.021, "O": 0.001}, "spins along a": {"Mn": -0.003, "O": -0.003}}}, "structure": {"cell": {"a": 3.757, "b": 4.312, "c": 9.229}, "sites": [["Mn", "4e", 0, 0.25, 0.1342], ["O", "4e", 0, 0.25, 0.3366], ["F", "4e", 0, 0.25, 0.9241]], "relaxed_in": "r²SCAN+U (U = 1.7 eV on Mn)", "starting_structure": "a calculated one from the Materials Project"}, "ground_state": {"method": "r²SCAN+U", "program": "dft", "energy_above_hull_meV_per_atom": 36, "magnetic_order": "antiferromagnetic"}, "notes_on_the_results": {"notes": ["In the calculated order, spins are opposed in all of the Mn–Mn pairs at 2.85 Å and in half at 3.28 Å. The real crystal's pattern can be another.", "These values may be far off, even in sign, since it is an insulator whose Mn has 4 of one spin's d orbitals, and none of the other's, over 80% full.", "The easiest direction comes out as [0 1 −0.02]. Spins along a cost 0.59 meV per magnetic atom more, and along [0 0.09 1], the hardest, 0.67. The barrier between the first two is K = 2.52 MJ/m³.", "In meV per magnetic atom, the energy along a less that along [0 1 −0.02] is made of +0.60 from spin–orbit coupling in second variation and −0.02 from the dipolar fields between the atoms (without a sample's shape). Half the change in each element's spin–orbit energy is Mn +0.63, O −0.01, F −0.02. That splits what two elements cause together equally between them, and would add up to the first part if second order were exact.", "Orbital moments are means over a site's atoms, projected on orthogonalised (Löwdin) atomic orbitals, in second variation, and positive where parallel to the atom's spin.", "The dipolar part is summed over the spin density of the run without spin–orbit coupling. It leaves out each atom's field on itself, taking an atom to be all the points that lie nearest to it. With touching spheres as the atoms, it would be +0.01 meV per magnetic atom, in place of −0.02.", "In its projected form, r²SCAN sees the spin density only along the direction that is being tested, so a tilt of the spins away from that direction has no exchange field.", "The finest k-mesh has 648 points, with a smearing of 0.05 eV. The directions are compared by their free energies at that smearing. The PAW data and the cutoff, of 627 eV, are the defaults of the DFT code.", "The remaining notes are on the crystal's structure and ground state.", "The crystal's relaxation began in space group C2/m with 6 atoms in the primitive cell, and ended within 0.03 Å of the higher symmetry of space group Imma.", "Another structure of this formula, one from the Materials Project in space group Cmmm, lies 22 meV per atom below the crystal."]}, "run_times": {"this_property": ["r²SCAN single point (12 atoms, 81 k-points, spin-polarised): 11 s on 4 vCPUs (Intel Xeon).", "NumPy and SciPy, dipolar sum over the spin density: 6 s on 4 vCPUs (Intel Xeon).", "r²SCAN single point with force-theorem magnetic anisotropy, continued from the converged state (12 atoms, 81 k-points, 648-point k-mesh for the non-self-consistent bands, spin-polarised): 2.2 min on 4 vCPUs (Intel Xeon).", "Together these used 10 vCPU-minutes."]}}